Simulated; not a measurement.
{"material": "amorphous Ge₁₄Si₁₄As₈Te₆₄", "family": "selector and phase-change alloys", "design": {"base": "Te", "second": "As", "second_percent": 8, "third": "Ge", "third_percent": 14, "fourth": "Si", "fourth_percent": 14}, "nominal_atomic_percent": {"As": 8.0, "Ge": 14.0, "Si": 14.0, "Te": 64.0}, "method": "One cell of this glass, which learned potentials quenched from the melt and DFT then relaxed. One cell's values scatter about the glass's. The melts were cooled under a load, which was chosen to bring six trial glasses near their measured densities. So fast a quench leaves more disorder than a real glass has, and the composition may really crystallise or unmix. VASP then calculated the cells in r²SCAN+rVV10 at one k-point, without spin. A cell counts as relaxed if no force is over 0.15 eV/Å. A learned potential proposes how the ions follow a strain or a field, and directions in which it slides are pinned. That can leave one cell's modulus a fifth too high. The moduli are Voigt's averages, an upper bound. Neighbours are counted within 0.4 Å of the sum of their covalent radii but not across four-membered rings, and their means are over the atoms. The mean bond length averages each kind of bond's median. The formation energy is from the elements' crystals and molecules, whose runs had their own cutoff and k-meshes, with no correction. The electrons' responses are plain r²SCAN's. The spectrum is of independent electrons on a finer mesh, with the empty bands raised by HSE06's shift. Tauc's line is fitted where α is 100,000 to 400,000 per cm. The index is at 1550 nm, from that spectrum alone. The index leaves out the defects' absorption, below the Tauc gap or under 0.25 eV in r²SCAN. A nearly gapless cell's index can be a fifth from the others'.", "check_against_measurements": {"summary": "Against measurements on chalcogenide films and glasses, this method's mean error, and its root-mean-square error in a change, were: density 3% low and 4% (32 cases, and 1 with no value); Young's modulus 14% low and 20% (32 cases); index 7% high and 11% (18 cases); dielectric constant κ 4% high and 24% (8 cases, and 2 with no value); Tauc gap 22% low and 29% (27 cases). Over amorphous materials of all sorts, they were 1% high and 2% for 50 bond lengths, and 1% high and 13% for 53 coordination numbers. Between like materials the Tauc gap did no better than predicting no change. There were too few cases to judge dielectric constant κ. No formation energy or thermal conductivity was compared.", "properties": {"density": {"bar": "met", "least_change_taken_as_resolved": "10%"}, "Young's modulus": {"bar": "missed, with an error in a change of 20%, against a bar of 13% and 44% for predicting no change", "least_change_taken_as_resolved": "22%"}, "refractive index": {"bar": "missed, with an error in a change of 11%, against a bar of 3.5% and 22% for predicting no change", "least_change_taken_as_resolved": "13%"}, "mean bond length": {"bar": "missed, with an error in a change of 2.7% among films, against a bar of 2% and 22% for predicting no change", "least_change_taken_as_resolved": "4%"}, "mean coordination number": {"bar": "missed, with an error in a change of 13% (15% among films), against a bar of 10% and 69% for predicting no change", "least_change_taken_as_resolved": "17%"}}, "failed": {"Tauc gap, between like materials": "an error in a change of 29%, against a bar of 9% and 24% for predicting no change"}}, "atoms_in_the_cell": {"As": 8, "Ge": 14, "Si": 14, "Te": 64}, "density_g_per_cm3": 5.015, "youngs_modulus_gpa": 18.782, "mean_coordination": 2.68, "mean_bond_length_angstrom": 2.61, "formation_energy_ev_per_atom": 0.05, "refractive_index": 3.845, "tauc_gap_ev": 0.627, "bulk_modulus_gpa": 15.106, "shear_modulus_gpa": 7.264, "hse06_gap_between_levels_at_gamma_ev": 0.258, "failures": ["It gave no response to a field. Its gap in r²SCAN is under 0.25 eV, which is too narrow for a finite field."], "structure_from_the_learned_potential": {"cubic_cell_side_angstrom": 14.875, "positions_angstrom": {"As": [[12.058, 8.036, 8.065], [9.176, 13.905, 0.032], [6.259, 3.154, 11.814], [5.791, 9.934, 4.077], [6.294, 0.846, 5.731], [7.983, 0.293, 9.587], [4.784, 12.165, 4.622], [13.806, 14.782, 8.343]], "Ge": [[9.797, 10.633, 12.354], [2.408, 0.107, 13.275], [0.634, 6.125, 9.036], [0.839, 2.87, 1.063], [11.751, 12.335, 3.912], [7.866, 6.854, 5.147], [0.372, 14.05, 12.155], [7.534, 6.595, 8.499], [10.912, 2.393, 0.317], [0.773, 2.437, 10.604], [13.675, 0.646, 3.13], [4.122, 4.464, 8.856], [13.803, 11.215, 10.52], [5.421, 14.082, 14.018]], "Si": [[3.925, 9.299, 0.614], [2.93, 7.172, 0.251], [5.61, 12.283, 6.862], [3.55, 9.131, 4.01], [7.74, 2.45, 13.576], [12.091, 7.619, 14.462], [10.257, 1.034, 9.239], [11.131, 10.578, 0.681], [14.121, 8.935, 7.318], [7.644, 2.65, 9.915], [6.706, 5.513, 11.756], [11.071, 7.306, 6.056], [8.075, 0.066, 7.187], [12.142, 14.738, 10.058]], "Te": [[14.112, 11.803, 3.1], [0.683, 8.73, 9.391], [7.494, 9.354, 11.085], [8.139, 12.411, 7.094], [7.405, 12.356, 13.74], [1.358, 6.369, 2.004], [6.281, 1.326, 0.425], [9.073, 4.272, 14.608], [2.34, 2.645, 13.698], [6.495, 3.647, 7.854], [13.365, 9.427, 0.82], [2.512, 9.832, 6.151], [4.577, 10.715, 8.546], [4.882, 6.533, 10.307], [1.523, 2.094, 5.025], [12.985, 5.598, 8.421], [0.268, 7.845, 5.293], [6.163, 11.791, 10.633], [10.081, 3.376, 10.2], [9.293, 9.029, 5.465], [0.967, 13.725, 9.63], [2.966, 2.265, 2.715], [3.205, 13.577, 0.441], [9.778, 11.159, 2.668], [6.489, 6.764, 13.919], [13.715, 3.015, 4.18], [10.912, 3.729, 2.973], [7.979, 6.193, 2.648], [10.377, 1.025, 6.72], [11.838, 9.309, 11.176], [8.74, 2.084, 3.511], [11.485, 11.87, 6.495], [4.467, 14.645, 11.667], [3.691, 6.609, 3.682], [9.557, 0.775, 12.893], [14.141, 11.431, 6.964], [0.344, 14.05, 4.585], [4.628, 14.535, 7.39], [3.194, 2.172, 9.501], [6.615, 3.943, 3.233], [5.583, 7.018, 6.237], [14.665, 11.731, 13.065], [11.233, 12.394, 10.064], [12.661, 6.836, 12.181], [1.664, 8.125, 13.132], [2.273, 10.333, 2.192], [12.818, 5.618, 0.923], [14.62, 0.43, 0.756], [11.445, 12.639, 14.127], [3.692, 10.05, 13.104], [2.418, 5.586, 7.179], [12.92, 3.702, 13.824], [8.914, 6.385, 11.013], [12.641, 6.768, 4.224], [6.206, 9.976, 1.497], [9.71, 8.673, 14.536], [6.548, 13.917, 3.751], [4.426, 5.176, 14.808], [14.179, 2.47, 8.28], [1.043, 4.995, 11.29], [9.514, 5.352, 6.63], [8.511, 9.176, 8.363], [13.072, 0.658, 12.288], [11.213, 14.714, 3.035]]}}, "structure_relaxed_by_dft": {"cubic_cell_side_angstrom": 14.992, "positions_angstrom": {"As": [[12.116, 8.178, 8.204], [9.217, 14.115, 14.968], [6.34, 3.087, 11.915], [5.791, 9.991, 4.137], [6.448, 0.891, 5.649], [8.152, 0.332, 9.56], [4.786, 12.252, 4.704], [13.85, 14.856, 8.117]], "Ge": [[9.672, 10.682, 12.567], [2.627, 0.15, 13.176], [0.578, 6.201, 9.154], [0.792, 2.747, 0.979], [11.833, 12.387, 4.032], [7.828, 7.018, 5.284], [0.636, 14.191, 11.953], [7.72, 6.807, 8.614], [11.158, 2.429, 0.295], [0.371, 2.699, 10.196], [13.831, 0.523, 3.056], [3.936, 4.25, 9.254], [13.771, 11.373, 10.62], [5.611, 14.24, 14.098]], "Si": [[3.787, 9.175, 0.732], [2.9, 6.991, 0.463], [5.686, 12.451, 6.928], [3.556, 9.117, 4.178], [7.929, 2.426, 13.576], [12.231, 7.8, 14.533], [10.391, 1.181, 9.219], [11.225, 10.811, 0.702], [14.233, 8.975, 7.435], [7.665, 2.663, 9.952], [6.66, 5.471, 11.936], [11.138, 7.423, 6.179], [8.226, 0.122, 7.146], [12.347, 0.05, 9.969]], "Te": [[14.217, 11.85, 3.235], [0.695, 8.769, 9.539], [7.511, 9.374, 11.311], [8.218, 12.579, 7.1], [7.459, 12.353, 14.062], [1.498, 6.081, 2.315], [6.507, 1.344, 0.401], [9.318, 4.27, 14.532], [2.29, 2.651, 13.705], [6.223, 3.511, 8.007], [13.508, 9.706, 0.608], [2.551, 9.693, 6.378], [4.658, 10.997, 8.739], [4.676, 6.364, 10.656], [1.664, 2.102, 4.897], [13.021, 5.738, 8.604], [0.232, 7.901, 5.38], [6.205, 11.885, 10.94], [10.093, 3.515, 10.134], [9.327, 9.176, 5.649], [1.037, 13.917, 9.34], [3.004, 2.104, 2.494], [3.334, 13.671, 0.23], [9.885, 11.138, 2.759], [6.555, 6.73, 14.11], [14.034, 2.955, 4.031], [11.134, 3.776, 2.743], [8.024, 6.468, 2.775], [10.609, 0.981, 6.71], [11.843, 9.475, 11.298], [8.939, 2.36, 3.666], [11.57, 11.866, 6.615], [4.78, 14.852, 11.683], [3.804, 6.591, 3.913], [9.541, 0.609, 12.792], [14.248, 11.463, 7.056], [0.489, 14.105, 4.49], [4.755, 14.778, 7.305], [2.777, 1.805, 9.645], [6.802, 4.066, 2.902], [5.635, 7.197, 6.564], [14.748, 12.091, 13.092], [11.402, 12.78, 10.373], [12.619, 6.93, 12.227], [1.411, 7.853, 13.527], [2.163, 10.179, 2.364], [13.201, 5.978, 0.99], [14.615, 0.341, 0.603], [11.458, 12.859, 14.267], [3.408, 9.802, 13.297], [2.377, 5.408, 7.421], [13.154, 3.98, 14.108], [8.872, 6.428, 11.171], [12.688, 6.699, 4.413], [6.074, 9.886, 1.517], [9.806, 8.871, 14.692], [6.547, 13.999, 3.753], [4.528, 5.11, 0.041], [14.12, 2.471, 7.887], [0.927, 4.95, 11.409], [9.492, 5.514, 6.79], [8.66, 9.338, 8.578], [13.781, 1.192, 11.885], [11.324, 14.798, 3.217]]}}, "run_times": ["melt and quench on a learned NEP in LAMMPS, and an anneal on PET-MAD-S 1.6, 6 runs (100 atoms): 923 to 1,061 s each on 4 vCPUs (AMD EPYC).", "r²SCAN+rVV10 relaxation in VASP, 6 runs (100 atoms): 734 to 1,458 s each on 16 vCPUs (AMD EPYC, Intel Xeon).", "r²SCAN response to a field in VASP (100 atoms): 1,736 s on 16 vCPUs (Intel Xeon).", "r²SCAN+rVV10 force constants in VASP (100 atoms): 602 s on 16 vCPUs (Intel Xeon).", "r²SCAN+rVV10 elastic constants in VASP, 6 runs (100 atoms): 792 to 1,530 s each on 16 vCPUs (AMD EPYC, Intel Xeon).", "HSE06 levels in VASP, 4 runs (100 atoms): 201 to 305 s each on 16 vCPUs (AMD EPYC, Intel Xeon).", "r²SCAN optical spectrum in VASP, 4 runs (100 atoms): 690 to 910 s each on 16 vCPUs (AMD EPYC).", "r²SCAN response to a field in VASP, with no result, 3 runs: 100 to 182 s each on 16 vCPUs (AMD EPYC)."]}